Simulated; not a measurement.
{"formula": "KVCl3", "space_group": "P6_3/mmc", "property": "relaxed structure and formation energy", "method": {"name": "r²SCAN+U+rVV10 (U = 1 eV on V)", "program": "dft", "known_error": "On oxides and halides with a U in our tests, it missed measured formation enthalpies by 0.03 eV per atom and volumes by 2% on average. Its competing phases and elements may have used any of our builds. Put on one zero, their energies agreed within 0.13 meV per atom in nine of ten, but about one magnetic run in fifty ended in another state."}, "notes": ["A learned potential took the relaxation's first steps, and DFT finished it. No distortion of lower symmetry was looked for, except any that an order of spins or orbitals brings, so the crystal may be unstable against one.", "The hull is built from a list of measured and predicted phases of these elements, in the same method. Most of those were relaxed by a learned potential and then loosely by DFT, which in a few left the potential's cell as it was.", "The energies of the metals with a U, and of O₂, F₂ and Cl₂, each have a shift that is fitted to measured formation enthalpies.", "The formation energy is relative to bcc K, V's fitted energy and Cl₂'s fitted energy.", "Its gap is called direct or indirect in the zone of the magnetic cell, which is twice as large as the crystal's primitive cell and folds its bands.", "In our tests on five chlorides and bromides, the gap in r²SCAN with a U was up to 1.5 eV too narrow.", "r²SCAN+U+rVV10 can choose the wrong magnetic order, or give one to a crystal that really has none."], "values": {"formation_energy_eV_per_atom": -1.885, "energy_above_hull_meV_per_atom": 11, "band_gap_eV": 3.31, "gap_is_direct": false, "least_direct_gap_eV": 3.35, "density_g_per_cm3": 2.68, "volume_Å3_per_atom": 24.34, "magnetic_order": "antiferromagnetic", "kind_of_order_is_decided_in_this_method": true, "net_moment_μB_per_formula_unit": 0.0, "dimensions_of_bonding": 3, "is_polar": false, "nearest_neighbours_Å": {"V–Cl": 2.47, "K–Cl": 3.44}, "neighbours": {"K": "12 Cl (6 at 3.44 and 6 at 3.57 Å) [KCl₁₂ anticuboctahedron]", "V": "6 Cl at 2.47 Å and 2 V at 2.96 Å [VCl₆ octahedron]", "Cl": "2 V at 2.47 Å (74° apart) and 4 K (2 at 3.44 and 2 at 3.57 Å)"}, "lowest_mixture_of_other_formulas": [{"formula": "K4VCl6", "space_group": "R-3c", "share_of_atoms": 0.55, "formation_energy_eV_per_atom": -2.089, "structure_is_by_analogy": true}, {"formula": "VCl2", "space_group": "P-3m1", "share_of_atoms": 0.45, "formation_energy_eV_per_atom": -1.623, "structure_is_from": "the Materials Project"}], "energy_above_that_mixture_meV_per_atom": -6}, "measured": ["Measured on KVCl3 (phase not stated): formation enthalpy -235.1 kcal/mol, or -2.039 eV/atom.", "Measured on KVCl3 (phase not stated): formation enthalpy -235.1 kcal/mol."], "structure": {"cell": {"a": 6.886, "c": 5.927}, "sites": [["K", "2c", "1/3", "2/3", 0.25], ["V", "2a", 0, 0, 0], ["Cl", "6h", 0.8339, 0.6678, 0.25]], "relaxed_in": "r²SCAN+U+rVV10 (U = 1 eV on V)", "before_relaxation": {"source": "a calculated one from the Materials Project", "space_group": "P6_3/mmc", "cell": {"a": 6.915, "c": 6.16}, "sites": [["K", "2c", "1/3", "2/3", 0.25], ["V", "2a", 0, 0, 0], ["Cl", "6h", 0.8371, 0.6742, 0.25]]}}, "notes_on_the_results": {"notes": ["Through its 6 Cl, V shares faces with 2 V. That count leaves out K.", "The crystal lies 11 meV per atom above another structure of this formula, one built by analogy with a form of KMnCl₃, in space group Pnma. That structure has a formation energy of −1.897 eV per atom and 23.2 Å³ per atom, and is listed with 20 atoms in its primitive cell. On its own mesh of k-points, that structure's gap is 3.2 eV in r²SCAN+U+rVV10 (a full calculation may find another magnetic order, and a gap that differs by about 1 eV).", "Occupations of the d shells' natural orbitals, out of 1 for each spin, with U = 1 eV on V: V, majority 0.99 × 2, 0.96, 0.17 × 2 and minority 0.14 × 2, 0.07, 0.04 × 2."]}, "run_times": {"relaxation_and_ground_state": ["r²SCAN+U+rVV10 single point, 5 runs (spin-polarised): from 12 s (10 atoms, 4×4×4 k-mesh, light settings) to 23 s (10 atoms, 6×6×6 k-mesh) on 4 vCPUs (Intel Xeon), summing to 87 s.", "r²SCAN+U+rVV10 single point, 4 runs (20 atoms, spin-polarised): from 6 s (32 k-points, light settings) to 9 s (80 k-points) on 16 vCPUs (AMD EPYC), summing to 28 s.", "r²SCAN+U+rVV10 relaxation, 2 runs (spin-polarised, 6 steps): 9 s (10 atoms, 4×4×4 k-mesh) and 14 s (20 atoms, 24 k-points) on 16 vCPUs (AMD EPYC).", "r²SCAN+U+rVV10 single point (10 atoms, 4×4×4 k-mesh, light settings): 16 s on 4 vCPUs (Intel Xeon).", "r²SCAN+U+rVV10 single point with band energies, 3 runs (20 atoms, 80 k-points, spin-polarised): from 12 s (bands at 13 k-points) to 19 s (bands at 59 k-points) on 16 vCPUs (AMD EPYC), summing to 47 s.", "Together these used 33 vCPU-minutes."]}}